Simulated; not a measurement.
{"step": "N2O* → NO* + N*", "covered_by": "(Cp)*, 3 in the cell, or 1.9 a nm²", "abbreviations": {"Cp": "cyclopentadienyl, C5H5"}, "face": "Rh(111)", "about": "Part of a network of reactions for the thermal atomic layer deposition of Rh on itself. The slab was cut from the crystal at rev-vdW-DF2's lattice (a = 3.811 Å), and is 6.6 Å thick, with its lowest 50% of atoms held. In rev-vdW-DF2's tests of this slab with Cl, CO and an adatom, a finer k-mesh than the energies' moved an energy of adsorption by up to 0.01 eV (0.6%), a wider cell (where the site was the same) by 0.04 eV (2.1%), and more held layers by 0.06 eV (3.0%), where the percentages are of those energies' mean size. The clean slab has no moment in rev-vdW-DF2, but r²SCAN+rVV10 has a magnetic state that is 3 meV an atom lower, which isn't used.", "method": "Plane-wave PAW DFT in our DFT code. rev-vdW-DF2 made the structures and vibrations, from starts that learned potentials proposed, and r²SCAN+rVV10, optB88-vdW and RPBE are single points on those structures. optB88-vdW is close kin to rev-vdW-DF2, so their agreement shows little. RPBE has no dispersion, so it binds large fragments too weakly, to the slab and to each other. A star marks what is adsorbed. Energies are electronic, with no zero-point energy unless they say so. PET-MAD ran with D3 dispersion. The slab is Rh100, with its lowest 50 atoms held, in a cell of 1.57 nm² by 22.5 Å, with a dipole correction. Its k-mesh is 2×2 shifted for structures and 3×3 for energies, which are extrapolated from a Gaussian smearing of 0.2 eV. Each energy had a search for lower electronic states. rev-vdW-DF2's also tested for a magnet, and the other methods have spin only where it found one. In a bond or a structure the slab's atoms are marked (s) and the layer's (l), and z is from the slab's highest atom under the layer alone. Atoms count as bonded within 1.22 times the sum of their covalent radii plus 0.1 Å, and hollows of different stacking aren't told apart. Wavenumbers are with the slab held still, so by the reduced mass the stretch of a bond to one of its atoms is too low, by up to about half where that atom is much the lighter. The layer is held still too, so the stretch of a heavy atom's bond to one of its light atoms can be several times too low. The layer's copies are spectators, and whatever the equation names is added to them. Every structure has that same count, which stay whole on the slab but are arranged anew, and its energy is taken against the layer alone, as its own search arranged it, which needn't be the lowest way. What is added can squeeze the spectators into the rest of a small cell, which can cost more than on a wide face at this coverage. Only a metal atom that is added, bare or in a complex, may bond to spectators, and not if one of its ligands is their like. Any other bond to one counts as another species, and so as another step. Whether such a layer would form, or last at a process's temperature, isn't tested here. Each reactant and product is at its lowest found, in a cell of its own with the whole layer. But N2O* was sought by landing the free molecule, so a lower form may lie behind a barrier. A path may pass through such a form, and the values still count from the given one.", "the_layer_alone_in_rev-vdW-DF2": {"copies_by_their_bonds": {"C to 1 Rh (×5)": 3}}, "search": "The learned potential PET-MAD began 18 scans and 40 guesses with the bonds half made, tried tops in 64 further arrangements of the spectators, and refined the lowest. DFT tried 3 of its lowest paths, and a lower one may exist. Moves between sites, of the spectators too, are taken to be faster than the step.", "known_errors": ["Against 15 barriers of small molecules on Ru, Rh, Ir and NiAl, derived from measurements (three are those of functionals that match molecular beams, one of them RPBE), the mean absolute error was 0.41 eV (46% of the mean size) in rev-vdW-DF2, 0.50 (55%) in r²SCAN+rVV10, 0.35 (39%) in optB88-vdW and 0.16 (18%) in RPBE. On average rev-vdW-DF2 put the 7 from the gas 0.56 eV (77%) too low, the 5 splittings on the surface 0.29 eV (31%) too low and the 3 recombinations 0.28 eV (22%) too high. In rev-vdW-DF2, 29 differences between them of over 0.2 eV (0.87 on average) were 58% off, and 86% had the right sign. So rev-vdW-DF2 missed our pass mark (0.2 eV and 25%, with differences under 50% off and 85% right in sign). RPBE met it. Trends between faces are barely tested. No measured case had a halogen, a precursor or a large ligand, or was on Mo or a silicide.", "That check is of clean faces. Among spectators only two values were checked, water's binding among O on Ru and CO's barrier to burning among O on Rh (with 0.44 of a layer, against the measured 0.5), and the mean absolute error was 0.18 eV (20% of the mean size) in rev-vdW-DF2, 0.33 (37%) in r²SCAN+rVV10, 0.18 (21%) in optB88-vdW and 0.27 (30%) in RPBE. These are too few for a pass.", "A lower arrangement may exist. A fragment that is no step's reactant has seldom had such a start.", "Of 161 random states and tops on covered faces, a search twice as long from another seed found one lower by over 0.1 eV for 29 (18%), by 1.12 eV at most, and only a higher one for 25. It found one for 1 of the 2 that had none.", "In 14 random cases with no spin in the narrower cells, VASP's r²SCAN+rVV10 gave the saddles' heights over their two ends within 0.008 eV of this program's on average (1.0% of their mean size), and 0.04 eV at worst."], "outcome": "The top is a saddle that was converged on DFT's forces, with a negative curvature along its mode. DFT relaxations from its two sides gave the structures before and after it. Those could stop at 0.05 eV/Å, so either may be a shelf and no true minimum.", "top_above_the_reactants_eV": {"covered": {"rev-vdW-DF2": 0.34, "r²SCAN+rVV10": 0.42, "optB88-vdW": 0.4, "RPBE": 0.29, "range": "0.13 eV, 36% of their mean size (0.08 eV without RPBE)"}, "clean": {"rev-vdW-DF2": 0.2, "r²SCAN+rVV10": 0.16, "optB88-vdW": 0.19, "RPBE": 0.37}}, "top_above_the_free_molecule_eV": {"covered": {"rev-vdW-DF2": -0.42, "r²SCAN+rVV10": -0.52, "optB88-vdW": -0.45, "RPBE": 0.41, "range": "0.93 eV, 207% of their mean size (0.10 eV without RPBE)", "signs": "differ, but only by RPBE's"}, "clean": {"rev-vdW-DF2": -0.4, "r²SCAN+rVV10": -0.63, "optB88-vdW": -0.38, "RPBE": 0.59}}, "top_above_the_products_eV": {"covered": {"rev-vdW-DF2": 2.18, "r²SCAN+rVV10": 2.39, "optB88-vdW": 2.11, "RPBE": 1.91, "range": "0.48 eV, 22% of their mean size (0.28 eV without RPBE)"}, "clean": {"rev-vdW-DF2": 2.1, "r²SCAN+rVV10": 2.21, "optB88-vdW": 2.06, "RPBE": 2.11}}, "reaction_energy_eV": {"covered": {"rev-vdW-DF2": -1.84, "r²SCAN+rVV10": -1.97, "optB88-vdW": -1.71, "RPBE": -1.62, "range": "0.35 eV, 20% of their mean size (0.26 eV without RPBE)", "signs": "agree"}, "clean": {"rev-vdW-DF2": -1.91, "r²SCAN+rVV10": -2.05, "optB88-vdW": -1.86, "RPBE": -1.74}}, "rise_of_the_top_from_the_clean_face_eV": {"rev-vdW-DF2": -0.02, "r²SCAN+rVV10": 0.12, "optB88-vdW": -0.07, "RPBE": -0.18, "range": "0.30 eV, of values near zero (0.19 eV without RPBE)", "signs": "differ"}, "entrance": "PET-MAD pressed the molecule through the layer onto the slab and lifted it off in several ways, and DFT relaxed only the highest point of the lowest one or two, with the height of its centre held and springs that keep its bonds from stretching far, which can raise it. A point whose layer then moved by over 0.8 Å is passed over, so the easiest way in may be lower. It lay 4.2 Å from the slab, and at -0.15 eV against the free molecule in rev-vdW-DF2. So no clear barrier over the gas was seen, but the potential may hide one further in.", "rates": {"about": "By transition-state theory, at kT/h over the highest in free energy of the top and the two sides, with no tunnelling, diffusion or count of equivalent paths. Where two fragments meet, a constant is per site, and is to be multiplied by both coverages. The adsorbate's atoms vibrate harmonically on a rigid slab, with imaginary modes and those under 50 cm⁻¹ raised to that, which understates the entropy of what is loosely bound. They leave out the layer's own vibrations and the entropy of its arrangements.", "°C": [200, 300, 400], "forward": {"rev-vdW-DF2_zero_point_change_to_the_top_eV": -0.03, "rev-vdW-DF2_prefactor_over_the_top_at_300_°C_per_s": "7.3e+12", "log10_rate_constant_per_s": {"rev-vdW-DF2": [9.5, 10.2, 10.6], "r²SCAN+rVV10": [8.7, 9.4, 10.0], "optB88-vdW": [8.9, 9.6, 10.1], "RPBE": [10.1, 10.6, 11.0], "range": [1.4, 1.2, 1.0], "range_without_RPBE": [0.8, 0.8, 0.6]}}, "backward": {"rev-vdW-DF2_zero_point_change_to_the_top_eV": -0.03, "rev-vdW-DF2_prefactor_over_the_top_at_300_°C_per_s": "3.3e+13", "log10_rate_constant_per_s": {"rev-vdW-DF2": [-9.4, -5.4, -2.5], "r²SCAN+rVV10": [-11.7, -7.2, -4.1], "optB88-vdW": [-8.7, -4.8, -2.0], "RPBE": [-6.6, -3.0, -0.5], "range": [5.1, 4.2, 3.6], "range_without_RPBE": [3.0, 2.4, 2.1]}}, "from_the_gas": {"about": "Of an ideal gas that is trapped at every collision, and then either leaves or takes this step, on 15 sites a nm². It assumes a free way to where the path begins, which may be a ready hole in the layer, so the real chance may be orders of magnitude lower.", "collisions_per_site_and_s_at_10_Pa": [12000.0, 11000.0, 10000.0], "log10_chance_per_collision_if_the_way_in_is_free": {"rev-vdW-DF2": [0.0, -0.1, -0.2], "r²SCAN+rVV10": [0.0, 0.0, 0.0], "optB88-vdW": [0.0, 0.0, -0.1], "RPBE": [-7.4, -6.6, -6.0], "range": [7.4, 6.6, 6.0], "range_without_RPBE": [0.0, 0.1, 0.2]}}}, "in_rev-vdW-DF2": {"apart": {"N2O*": "N to 1 Rh; O to 1 Rh", "N*": "N to 3 Rh", "NO*": "N to 3 Rh"}, "along_the_path": {"before": {"eV_against_the_top_on_the_structures_mesh": -0.15, "parting_N1–N2_Å": 1.37, "bonded": "N to 3 Rh"}, "top": {"eV_against_the_top_on_the_structures_mesh": 0.0, "parting_N1–N2_Å": 1.74, "bonded": "N to 3 Rh"}, "after": {"eV_against_the_top_on_the_structures_mesh": -1.97, "parting_N1–N2_Å": 2.97, "bonded": "N to 3 Rh (×2)"}}, "at_the_top": {"bonds_to_the_slab_Å": {"N1–Rh(s)": [1.93, 1.93, 1.99]}, "own_bonds_Å": {"N1–N2": 1.74, "N2–O3": 1.18}, "bader_charge_e": -0.76, "bader_charges_e": {"N1": -0.63, "N2": 0.32, "O3": -0.45}, "work_function_eV": {"the_layer_alone": 4.02, "with_it": 4.17}, "wavenumbers_cm-1": "61i 57 124 251 370 383 450 630 1559", "to_the_nearest_spectators_Å": ["O3–H(l) 2.61", "N2–H(l) 3.88", "N1–H(l) 4.02"], "structure_Å": "N1 0.00 0.00 1.03; N2 0.07 1.12 2.36; O3 -0.94 1.21 2.96; Rh(s) -1.40 -0.74 -0.09; Rh(s) 1.39 -0.75 -0.09; Rh(s) 0.00 1.65 -0.07; H(l) -0.99 3.77 2.49; H(l) 3.91 1.69 2.37; H(l) -2.66 -2.65 2.49"}}, "notes": ["Some of the clean face's values are from a cell of another width.", "In RPBE the reactant lies above the free molecule at this structure, so barriers and rates from that state mean little there."], "run_times": ["a search for a fragment's layers with the learned potential PET-MAD (160 atoms): 1,438 s on 16 vCPUs (AMD EPYC).", "anneals by molecular dynamics, and relaxations with a learned potential, and not DFT (130 atoms): 100 s on one shared H100.", "relaxations with a learned potential, and not DFT (130 atoms): 1 s on one shared H100.", "rev-vdW-DF2 relaxation of a slab in our DFT code, 4 runs (130 atoms): 118 to 147 s each on 16 vCPUs (AMD EPYC).", "rev-vdW-DF2 single point on a slab in our DFT code, with a search for lower electronic states, 4 runs (130 to 133 atoms): 82 to 1,457 s each on 16 vCPUs (AMD EPYC, Intel Xeon).", "a search for a fragment's poses with the learned potential PET-MAD (103 atoms): 685 s on 16 vCPUs (AMD EPYC).", "a search for a step's saddles with the learned potential PET-MAD, 2 runs (103 to 133 atoms): 1,004 to 1,071 s each on 16 vCPUs (AMD EPYC, Intel Xeon).", "a search for a fragment's poses among spectators with the learned potential PET-MAD (133 atoms): 786 s on 16 vCPUs (AMD EPYC).", "rev-vdW-DF2 search for a saddle and its ends in our DFT code, with the learned potential PET-MAD choosing the steps (133 atoms): 3,159 s on 16 vCPUs (Intel Xeon).", "r²SCAN+rVV10 single point on a slab in our DFT code, with a search for lower electronic states, 2 runs (130 to 133 atoms): 442 to 1,044 s each on 16 vCPUs (AMD EPYC, Intel Xeon).", "optB88-vdW single point on a slab in our DFT code, with a search for lower electronic states, 2 runs (130 to 133 atoms): 140 to 322 s each on 16 vCPUs (AMD EPYC, Intel Xeon).", "RPBE single point on a slab in our DFT code, with a search for lower electronic states, 2 runs (130 to 133 atoms): 123 to 338 s each on 16 vCPUs (AMD EPYC, Intel Xeon).", "rev-vdW-DF2 force constants of an adsorbate by finite differences in our DFT code (133 atoms): 1,175 s on 16 vCPUs (Intel Xeon)."]}